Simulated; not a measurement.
{"formula": "SrAl4O7", "space_group": "C2/c", "property": "point defect", "of": {"defect": "O vacancy", "site": ["O", "4e", 0, 0.475, 0.25]}, "method": {"name": "DD-RSH-CAM supercell at one k-point, with the atoms held where r²SCAN left them after a search in PBEsol, and corrected for its size", "program": "VASP 6.6.1, with our DFT code for the band gap and the permittivities, and pydefect 0.10.1 for the correction", "known_error": "Seven anion vacancies' levels were 0.2 eV from measured ones on average."}, "notes": ["Only the nearest neighbours are listed, so longer bonds may be left out.", "In our tests on nine oxides of Zn, Cd or main-group metals, DD-RSH-CAM's gap was always wider than the measured one, by 0.7 eV on average. So this gap may be too wide, and levels may lie nearer one edge or both than is given.", "The remaining notes are on the crystal's structure and ground state.", "The gap in r²SCAN is typically 20 to 30% too narrow, by our tests."], "caution": "Some of these results are doubtful; see the notes after them.", "values": {"host_band_gap_eV": 8.05, "stable_charges": [2, 0], "further_charges_may_be_stable": true, "transition_levels": [{"charges": "+2/0", "above_valence_band_eV": 4.97, "below_conduction_band_eV": 3.08}]}, "structure": {"cell": {"a": 13.059, "b": 9.03, "c": 5.549, "beta": 106.18}, "sites": [["Sr", "4e", 0, 0.1894, 0.25], ["Al", "8f", 0.1215, 0.4402, 0.7654], ["Al", "8f", 0.1685, 0.0867, 0.7942], ["O", "4e", 0, 0.475, 0.25], ["O", "8f", 0.119, 0.0377, 0.045], ["O", "8f", 0.1249, 0.259, 0.6704], ["O", "8f", 0.1903, 0.445, 0.0971]], "relaxed_in": "r²SCAN", "starting_structure": "a measured one from the Crystallography Open Database"}, "ground_state": {"method": "r²SCAN", "program": "our DFT code", "energy_above_hull_meV_per_atom": 13, "magnetic_order": "none"}, "notes_on_the_results": {"notes": ["Charges from +2 to 0 were calculated, in a supercell of 96 atoms whose images lie 10.6 Å apart. There, at one mean-value k-point, away from Γ, VASP relaxed ten defect structures with PBEsol, and then, with r²SCAN, the best at each charge that the defect held. A relaxation stops, often at its first step in the second functional, once it is predicted to gain under 4 meV more in the first or 8 meV in the second, and that gain is counted. One that runs out of steps may have up to 50 meV left. The size correction (after Kumagai and Oba) uses a static permittivity of 5.8 to 9.1 by axis. Of three sites it is on the one that is lowest at a charge of +2, by 1.43 and 1.96 eV in PBEsol. Its other charges were started only there, and on another site its levels may differ. Of the four sites that O has, only three were calculated.", "VASP then ran DD-RSH-CAM on three of the defect's structures and on the perfect cell, with the atoms held. Those are the states that were stable in r²SCAN or might become so, and the hybrid hasn't tested any other charge. The valence-band top is the perfect cell's highest level, moved by r²SCAN's step from its k-point to the true top, and the gap of 8.1 eV is DD-RSH-CAM's by our DFT code. DD-RSH-CAM's share of exact exchange falls from 100% at short range to 38% at long range, which is the inverse of the crystal's electronic permittivity, and is half way between at 0.4 Å.", "As the Fermi level rises through the gap, the defect's charge goes from +2 to 0. (+2/0) lies 4.97 eV above the valence-band top and 3.08 eV below the conduction-band bottom. It takes more than one electron at once (negative U), and there the charge +1 lies 0.67 eV higher. No negative state was found to be stable in the gap.", "Counting from the valence-band top, the study from r²SCAN's energies, in HSE06's gap of 5.5 eV, has (+2/0) at 3.08 eV. That puts (+2/0) 2.47 eV below HSE06's conduction-band bottom.", "At a charge of +2, one Al atom nearby moves 1.0 Å away from the site, and then has 4 O at 1.69 to 1.90 Å, while one other Al atom moves 1.0 Å away from the site. At a charge of 0, its 2 nearest Al (at first 1.74 Å away) move about 0.15 Å inwards.", "No run was made at a negative charge, since the search stops where PBEsol shows no level of the defect's own for more electrons, so such a state isn't ruled out."]}, "run_times": {"this_property": ["Our DFT code, r²SCAN DFPT permittivity and Born charges with their ground state (24 atoms, 32 k-points, further k-points of its own for the field's response): 13 s on 16 vCPUs (AMD EPYC).", "Our DFT code, RPA@r²SCAN dielectric matrix at one q-point with its ground state (24 atoms, 2 k-points, 1,311 empty bands, 150 eV screening cutoff): 37 s on 16 vCPUs (AMD EPYC).", "Our DFT code, DD-RSH-CAM single point (24 atoms, 24 k-points): 65 s on 16 vCPUs (AMD EPYC).", "Our DFT code, r²SCAN single point (24 atoms, 32 k-points): 7 s on 4 vCPUs (AMD EPYC 9R45).", "Our DFT code, HSE06 single point (24 atoms, 24 k-points): 47 s on 16 vCPUs (AMD EPYC).", "Our DFT code, r²SCAN single point with band energies (24 atoms, 60 k-points, bands at 4 k-points): 12 s on 4 vCPUs (AMD EPYC).", "Our DFT code, r²SCAN DFPT Γ-point phonons, permittivity and Born charges with their ground state (24 atoms, 32 k-points, further k-points of its own for the field's response): 2.1 min on 4 vCPUs (Intel Xeon 6975P-C).", "pydefect, finite-size charge corrections, 10 runs: 2 to 3 s each on 4 vCPUs, summing to 23 s.", "Its runs, timed or not, include those on the perfect crystal, and the semilocal search for the defect's structures."]}}